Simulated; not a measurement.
{"material": "amorphous Ta₄₄Ge₄₀Hf₁₆ oxide", "family": "optical oxide films and glasses", "design": {"base": "Ta", "second": "Ge", "second_percent": 40, "third": "Hf", "third_percent": 16, "fourth": null, "fourth_percent": 0}, "nominal_atomic_percent": {"Ge": 12.42, "Hf": 4.97, "O": 68.94, "Ta": 13.66}, "method": "One cell of this glass, which learned potentials quenched from the melt and DFT then relaxed. One cell's values scatter about the glass's. Springs kept the hot anions from pairing. So fast a quench leaves more disorder than a real glass has, and the composition may really crystallise or unmix. VASP then calculated the cells in r²SCAN+rVV10 at one k-point, without spin. A cell counts as relaxed if no force is over 0.15 eV/Å. A learned potential proposes how the ions follow a strain or a field, and directions in which it slides are pinned. That can leave one cell's modulus a fifth too high. The moduli are Voigt's averages, an upper bound. Neighbours are counted within 1.32 times the cation's usual distance to its three nearest anions, and their means are over the cations. The mean bond length averages each kind of bond's median. The formation energy is from the elements' crystals and molecules, whose runs had their own cutoff and k-meshes, with no correction. The electrons' responses are plain r²SCAN's. The spectrum is of independent electrons on a finer mesh, with the empty bands raised by HSE06's shift. Tauc's line is fitted where α is 30,000 to 200,000 per cm, and no gap is given where it ends well below the cells' lowest transitions. The index is at 633 nm, from ε∞ in a finite field, with that spectrum's dispersion.", "check_against_measurements": {"summary": "Against measurements on dense films and bulk glasses of oxides and oxynitrides, this method's mean error, and its root-mean-square error in a change, were: density 1% low and 5% (45 cases); Young's modulus 18% low and 21% (29 cases); index 1% high and 3% (34 cases); dielectric constant κ 3% low and 37% (76 cases); Tauc gap 13% low and 23% (31 cases, and 1 with no value). Over amorphous materials of all sorts, they were 1% high and 2% for 50 bond lengths, and 1% high and 13% for 53 coordination numbers. No formation energy or thermal conductivity was compared.", "properties": {"density": {"bar": "met", "least_change_taken_as_resolved": "12%"}, "Young's modulus": {"bar": "missed, with an error in a change of 21% (23% among films), against a bar of 11% and 64% for predicting no change", "least_change_taken_as_resolved": "26%"}, "refractive index": {"bar": "missed, with an error in a change of 4.1% among films, against a bar of 3.5% and 19% for predicting no change", "least_change_taken_as_resolved": "7%"}, "dielectric constant κ": {"bar": "missed, with an error in a change of 37% (45% among films), against a bar of 15% and 90% for predicting no change", "least_change_taken_as_resolved": "57%"}, "Tauc gap": {"bar": "missed, with an error in a change of 23%, against a bar of 9% and 39% for predicting no change", "least_change_taken_as_resolved": "26%"}, "mean bond length": {"bar": "missed, with an error in a change of 2.7% among films, against a bar of 2% and 22% for predicting no change", "least_change_taken_as_resolved": "4%"}, "mean coordination number": {"bar": "missed, with an error in a change of 13% (15% among films), against a bar of 10% and 69% for predicting no change", "least_change_taken_as_resolved": "17%"}}}, "atoms_in_the_cell": {"Ge": 13, "Hf": 5, "O": 71, "Ta": 14}, "density_g_per_cm3": 6.512, "youngs_modulus_gpa": 81.208, "mean_coordination": 5.188, "mean_bond_length_angstrom": 1.925, "formation_energy_ev_per_atom": -2.62, "static_dielectric_constant": 13.043, "refractive_index": 1.955, "tauc_gap_ev": 5.01, "bulk_modulus_gpa": 52.153, "shear_modulus_gpa": 32.732, "electronic_dielectric_constant": 3.699, "hse06_gap_between_levels_at_gamma_ev": 4.894, "failures": [], "structure_from_the_learned_potential": {"cubic_cell_side_angstrom": 11.312, "positions_angstrom": {"Ge": [[10.352, 10.814, 8.716], [2.698, 5.149, 6.333], [10.466, 6.741, 2.07], [9.396, 5.738, 10.773], [10.143, 10.99, 3.713], [6.912, 3.211, 4.091], [0.785, 4.675, 3.715], [4.385, 6.127, 1.168], [2.356, 8.266, 0.427], [4.183, 1.339, 10.196], [3.828, 9.236, 5.409], [0.038, 2.001, 10.553], [9.112, 0.615, 1.112]], "Hf": [[4.961, 3.6, 8.623], [7.033, 6.459, 2.675], [5.55, 6.254, 6.076], [4.027, 3.974, 3.795], [2.155, 3.64, 0.547]], "O": [[9.85, 2.229, 0.192], [11.133, 1.049, 9.11], [7.381, 1.842, 5.068], [5.751, 4.179, 5.043], [9.951, 0.953, 4.879], [1.713, 7.494, 10.325], [6.526, 6.57, 7.888], [3.433, 0.113, 9.248], [3.367, 7.504, 1.603], [6.728, 6.717, 4.583], [5.134, 9.776, 4.351], [8.852, 7.182, 2.323], [2.396, 8.731, 4.526], [3.259, 5.22, 0.222], [1.06, 5.682, 5.167], [3.453, 2.766, 1.874], [8.777, 4.701, 0.774], [5.768, 1.797, 9.527], [6.03, 6.543, 0.681], [3.358, 9.617, 11.173], [8.99, 1.864, 2.423], [2.235, 4.687, 2.807], [0.212, 3.835, 6.905], [7.212, 0.369, 7.578], [5.033, 7.904, 9.859], [9.857, 10.966, 7.057], [8.852, 10.56, 9.548], [9.363, 2.29, 6.839], [5.66, 2.738, 2.916], [8.03, 4.263, 3.212], [0.04, 3.151, 4.271], [10.387, 7.044, 5.518], [8.355, 2.035, 9.258], [2.875, 0.031, 2.272], [1.471, 1.318, 0.204], [5.016, 5.423, 2.663], [0.195, 9.539, 9.053], [5.92, 10.398, 9.526], [3.513, 2.95, 10.145], [8.838, 10.651, 2.565], [7.637, 0.479, 0.221], [6.084, 0.158, 2.565], [3.751, 5.785, 5.035], [9.236, 4.966, 6.907], [6.804, 3.738, 7.762], [0.459, 7.42, 2.964], [4.657, 0.826, 0.465], [10.762, 6.462, 0.338], [10.523, 5.167, 2.982], [10.755, 9.561, 4.467], [2.928, 8.834, 8.326], [2.692, 3.514, 5.505], [7.898, 10.35, 5.009], [3.862, 1.668, 4.278], [8.193, 6.896, 10.31], [4.165, 2.145, 7.333], [4.633, 8.023, 6.333], [0.273, 3.449, 1.597], [1.287, 1.227, 6.297], [4.163, 5.009, 7.434], [3.517, 10.833, 6.152], [1.651, 6.007, 7.505], [0.819, 3.518, 10.319], [9.474, 4.563, 9.504], [5.72, 4.912, 9.949], [0.314, 0.307, 3.004], [6.677, 8.477, 2.501], [10.627, 11.159, 0.619], [0.939, 8.444, 6.655], [10.833, 6.855, 8.404], [1.14, 9.271, 1.183]], "Ta": [[4.16, 9.612, 9.495], [8.574, 3.553, 8.149], [1.155, 11.133, 1.422], [10.905, 5.806, 6.837], [3.191, 1.378, 6.012], [1.145, 7.996, 8.521], [7.314, 0.408, 9.625], [0.561, 8.137, 4.815], [8.318, 0.517, 6.149], [6.377, 6.618, 9.744], [11.129, 2.323, 5.943], [4.439, 1.161, 2.295], [9.734, 3.525, 1.891], [6.746, 10.006, 3.479]]}}, "structure_relaxed_by_dft": {"cubic_cell_side_angstrom": 11.197, "positions_angstrom": {"Ge": [[10.255, 10.684, 8.689], [2.65, 5.1, 6.204], [10.387, 6.765, 2.071], [9.212, 5.793, 10.697], [10.145, 10.905, 3.577], [6.883, 3.107, 4.089], [0.737, 4.522, 3.534], [4.32, 6.119, 1.17], [2.17, 8.159, 0.448], [4.06, 1.333, 10.101], [3.88, 9.132, 5.378], [11.16, 1.841, 10.588], [8.982, 0.726, 1.094]], "Hf": [[4.89, 3.609, 8.58], [7.057, 6.354, 2.556], [5.564, 6.139, 5.987], [4.013, 3.906, 3.722], [2.129, 3.603, 0.588]], "O": [[9.608, 2.487, 0.236], [11.006, 1.071, 9.0], [7.303, 1.699, 5.011], [5.711, 4.078, 5.01], [9.92, 0.864, 4.842], [1.671, 7.354, 10.197], [6.447, 6.528, 7.828], [3.309, 0.132, 9.111], [3.311, 7.515, 1.586], [6.718, 6.601, 4.47], [5.148, 9.696, 4.283], [8.818, 7.333, 2.355], [2.464, 8.588, 4.504], [3.212, 5.204, 0.208], [1.056, 5.527, 5.067], [3.444, 2.694, 1.897], [8.505, 4.911, 0.914], [5.669, 1.77, 9.445], [5.968, 6.515, 0.653], [3.023, 9.643, 11.077], [8.869, 1.875, 2.496], [2.274, 4.666, 2.747], [0.237, 3.762, 6.956], [7.114, 0.244, 7.49], [4.788, 7.79, 9.858], [9.788, 10.764, 7.009], [8.739, 10.425, 9.501], [9.242, 2.188, 6.786], [5.691, 2.705, 2.827], [7.994, 4.202, 3.256], [11.154, 3.117, 4.32], [10.295, 6.958, 5.378], [8.242, 1.979, 9.16], [2.989, 11.07, 2.371], [1.662, 1.294, 0.203], [5.007, 5.354, 2.611], [0.191, 9.404, 9.052], [5.768, 10.236, 9.472], [3.454, 2.973, 10.076], [8.882, 10.536, 2.385], [7.512, 0.549, 0.213], [6.176, 0.159, 2.493], [3.755, 5.725, 4.945], [9.108, 4.832, 6.732], [6.7, 3.69, 7.634], [0.629, 7.265, 2.88], [4.577, 0.759, 0.457], [10.651, 6.403, 0.338], [10.336, 5.189, 2.983], [10.753, 9.434, 4.234], [2.879, 8.724, 8.163], [2.691, 3.427, 5.422], [7.939, 10.12, 4.892], [3.946, 1.603, 4.246], [8.074, 7.016, 10.22], [4.132, 2.136, 7.317], [4.7, 7.921, 6.278], [0.279, 3.453, 1.805], [1.313, 1.143, 6.252], [4.081, 4.967, 7.357], [3.572, 10.706, 6.135], [1.623, 6.013, 7.381], [0.71, 3.412, 10.368], [9.218, 4.592, 9.446], [5.765, 4.862, 9.883], [0.392, 0.392, 2.837], [6.561, 8.347, 2.379], [10.599, 0.265, 0.389], [0.84, 8.47, 6.575], [10.644, 6.765, 8.262], [0.896, 9.179, 1.154]], "Ta": [[3.984, 9.519, 9.432], [8.454, 3.502, 8.077], [1.399, 10.998, 1.389], [10.763, 5.701, 6.702], [3.203, 1.362, 5.975], [1.102, 7.868, 8.387], [7.173, 0.365, 9.509], [0.626, 8.025, 4.733], [8.277, 0.389, 6.086], [6.264, 6.626, 9.684], [11.028, 2.252, 5.967], [4.514, 1.119, 2.302], [9.519, 3.571, 1.909], [6.754, 9.837, 3.386]]}}, "run_times": ["melt and quench on the learned potential PET-MAD-S 1.6 (with VASP's single points, to correct its pressure), 6 runs (100 to 103 atoms): 14,549 to 19,419 s each on 4 vCPUs (AMD EPYC).", "r²SCAN+rVV10 relaxation in VASP, 6 runs (100 to 103 atoms): 1,443 to 5,168 s each on 16 vCPUs (AMD EPYC, Intel Xeon).", "r²SCAN response to a field in VASP, 4 runs (100 to 103 atoms): 1,301 to 4,278 s each on 16 vCPUs (AMD EPYC, Intel Xeon).", "r²SCAN+rVV10 force constants in VASP, 4 runs (100 to 103 atoms): 1,048 to 1,950 s each on 16 vCPUs (AMD EPYC).", "r²SCAN+rVV10 elastic constants in VASP, 6 runs (100 to 103 atoms): 1,784 to 2,863 s each on 16 vCPUs (AMD EPYC, Intel Xeon).", "HSE06 levels in VASP, 4 runs (100 to 103 atoms): 342 to 561 s each on 16 vCPUs (AMD EPYC).", "r²SCAN optical spectrum in VASP, 4 runs (100 to 103 atoms): 677 to 1,023 s each on 16 vCPUs (AMD EPYC, Intel Xeon).", "r²SCAN response to a field in VASP (again, by damped steps, as the Born charges had missed their sum rule) (103 atoms): 5,026 s on 16 vCPUs (AMD EPYC)."]}